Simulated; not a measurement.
{"formula": "LiBH4", "space_group": "Pnma", "property": "relaxed structure and ground state", "method": {"name": "PBE0", "program": "dft", "in_general": "The crystal is relaxed with density functional theory in a plane-wave PAW code, using PBE0, a hybrid functional with a quarter of exact exchange, with spin. DFT starts from a learned potential's guess (PET-MAD or PET-OMat) where that lies near the starting structure, and from the starting structure too where the guess goes far. A few collinear magnetic orders are tried wherever a moment survives, and the relaxation keeps the starting symmetry unless such an order lowers it. All this is at 0 K, for perfectly ordered crystals, without zero-point energy, spin–orbit coupling, a Hubbard U or long-range dispersion forces. Here r²SCAN relaxes each crystal first and searches its magnetic orders. PBE0 then relaxes it again on a coarser k-mesh, and its energy is corrected to the usual mesh by the change that r²SCAN shows between the two. In HSE06, where we tested it, that leaves an error of about 2 meV per atom in an insulator, and up to 20 in a metal. Where both functionals give a crystal no moments and a gap of over 0.15 eV, and r²SCAN shows that the coarser mesh displaces its structure, that is corrected in the same way."}, "structure": {"cell": {"a": 7.435, "b": 4.369, "c": 6.451}, "sites": [["Li", "4c", 0.1543, 0.25, 0.1119], ["B", "4c", 0.3207, 0.25, 0.4152], ["H", "4c", 0.413, 0.25, 0.2583], ["H", "4c", 0.4138, 0.25, 0.5707], ["H", "8d", 0.2232, 0.0255, 0.4121]], "relaxed_in": "PBE0", "starting_structure": "a calculated one from the Materials Project", "before_relaxation": {"space_group": "Pnma", "cell": {"a": 6.951, "b": 4.338, "c": 6.62}, "sites": [["Li", "4c", 0.1598, 0.25, 0.1091], ["B", "4c", 0.3035, 0.25, 0.4283], ["H", "4c", 0.3998, 0.25, 0.2741], ["H", "4c", 0.4082, 0.25, 0.5756], ["H", "8d", 0.199, 0.0253, 0.4274]]}}, "values": {"volume_Å3_per_atom": 8.73, "density_g_per_cm3": 0.69, "formation_energy_eV_per_atom": -0.36, "band_gap_eV": 9.07, "least_direct_gap_eV": 9.07, "magnetic_order": "none"}, "notes_on_the_results": {"notes": ["Relaxed LiBH₄: space group Pnma, 24 atoms in the primitive cell, 8.73 Å³ per atom, 0.69 g/cm³", "Neighbours: Li has 9 H at 1.98 to 2.26 Å. B has 4 H at 1.22 Å. H1 has 1 B at 1.22 Å and 2 Li at 1.98 and 2.14 Å. H2 has 1 B at 1.22 Å and 3 Li (1 at 2.14 and 2 at 2.26 Å). H3 has 1 B at 1.22 Å and 2 Li at 1.98 and 2.23 Å. The shortest Li–B distance is 2.32 Å and Li–Li 3.48 Å.", "Formation energy: −0.360 eV per atom, from bcc Li (space group Im-3m), α-rhombohedral B (space group R-3m) and H₂ molecules.", "Magnetism: no moments.", "r²SCAN had relaxed the crystal to 8.57 Å³ per atom.", "Band gap (PBE0): 9.07 eV, direct, at Γ. On this structure r²SCAN's gap is 7.49 eV, and direct."]}, "run_times": {"this_calculation": ["r²SCAN single point, 3 runs (24 atoms): from 4 s (16 k-points) to 10 s (200 k-points) on 4 vCPUs, summing to 19 s.", "r²SCAN single point (24 atoms, 200 k-points): 5 s on 16 vCPUs (AMD EPYC).", "r²SCAN relaxation (24 atoms, 48 k-points, 6 steps): 6 s on 16 vCPUs (AMD EPYC).", "PBE0 relaxation (24 atoms, 16 k-points, 10 steps): 31 s on 16 vCPUs (AMD EPYC).", "r²SCAN single point with band energies (24 atoms, 54 k-points, bands at 78 k-points): 5 s on 16 vCPUs (AMD EPYC).", "r²SCAN single point with band energies (24 atoms, 54 k-points, bands at 4 k-points): 4 s on 4 vCPUs (AMD EPYC).", "PBE0 single point with band energies (24 atoms, 45 k-points, bands at 2 k-points): 9 s on 16 vCPUs (AMD EPYC).", "Together these used 16 vCPU-minutes."]}}